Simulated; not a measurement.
{"formula": "CsLiHgS2", "space_group": "Cmme", "property": "point defect", "of": {"defect": "interstitial H"}, "method": {"name": "HSE06 supercell at one k-point, with the atoms held where r²SCAN+rVV10 left them after a search in PBEsol, and corrected for its size", "program": "VASP 6.6.1, with our DFT code for the band gap and the permittivities, and pydefect 0.10.1 for the correction", "known_error": "Hydrogen's levels were 0.09 eV from measured ones on average in eight semiconductors, though in wide gaps it came out deep where a shallow state is also seen."}, "notes": ["Charges from +1 to −1 were calculated, in a supercell of 50 atoms whose images lie 9.9 Å apart. There, at one mean-value k-point, away from Γ, VASP relaxed ten defect structures with PBEsol, and then, with r²SCAN+rVV10, the best at each charge that the defect held. A relaxation stops, often at its first step in the second functional, once it is predicted to gain under 4 meV more in the first or 8 meV in the second, and that gain is counted. One that runs out of steps may have up to 50 meV left. The size correction (after Kumagai and Oba) uses a static permittivity of 7.2 to 9.1 by axis.", "Only its likeliest places were calculated, so a lower one may have been missed. Only the nearest neighbours are listed, so longer bonds may be left out.", "The remaining notes are on the crystal's structure and ground state.", "The gap in r²SCAN+rVV10 is typically 20 to 30% too narrow, by our tests.", "With spin–orbit coupling a gap in r²SCAN+rVV10 is usually too narrow, so it needn't be nearer the real one than the gap without."], "caution": "Some of these results are doubtful; see the notes after them.", "structure": {"cell": {"a": 6.146, "b": 14.265, "c": 6.137}, "sites": [["Cs", "4g", 0, 0.25, 0.26], ["Li", "4a", 0.25, 0, 0], ["Hg", "4d", 0, 0, 0.5], ["S", "8m", 0, 0.1057, 0.7886]], "relaxed_in": "r²SCAN+rVV10", "starting_structure": "a guess, made by putting other elements into another crystal's structure, and relaxing or resizing it with learned potentials"}, "values": {"host_band_gap_eV": 3.49, "stable_charges": [1, -1], "transition_levels": [{"charges": "+1/-1", "above_valence_band_eV": 2.37, "below_conduction_band_eV": 1.12}]}, "ground_state": {"method": "r²SCAN+rVV10", "program": "our DFT code", "energy_above_hull_meV_per_atom": 0, "magnetic_order": "none"}, "notes_on_the_results": {"notes": ["VASP then ran HSE06 on three of the defect's structures and on the perfect cell, with the atoms held. Those are the states that were stable in r²SCAN or might become so, and the hybrid hasn't tested any other charge. The valence-band top is the perfect cell's highest level, moved by r²SCAN's step from its k-point to the true top, and the gap of 3.5 eV is HSE06's by our DFT code. These values leave out spin–orbit coupling, which narrows the ground state's gap by 0.20 eV.", "As the Fermi level rises through the gap, the defect's charge goes from +1 to −1. (+1/−1) lies 2.37 eV above the valence-band top and 1.12 eV below the conduction-band bottom. It takes more than one electron at once (negative U), and there the charge 0 lies 0.11 eV higher.", "Counting from the valence-band top, the study from r²SCAN+rVV10's energies, in the same gap, has (+1/−1) at 2.30 eV.", "At a charge of +1, it has 1 S at 1.33 Å. At a charge of −1, it has 1 Hg at 1.73 Å, and one Hg atom has moved 0.8 Å towards it.", "HSE06 often makes so wide a gap too narrow, by a few tenths of an eV or, in the widest, by over 2 eV, so levels may lie further from one edge or both than is given, and one just inside the true gap may be missed.", "The remaining notes are on the crystal's structure and ground state.", "Learned potentials relaxed some other structures of this formula and put them higher, and DFT didn't calculate them, so one may still be lower."]}, "run_times": {"this_property": ["Our DFT code, r²SCAN single point, 2 runs (10 atoms): 8 s (36 k-points) and 15 s (144 k-points) on 4 vCPUs (Intel Xeon).", "Our DFT code, r²SCAN single point with band energies, 4 runs (10 atoms): from 5 s (90 k-points, bands at 4 k-points) to 22 s (36 k-points, bands at 64 k-points) on 4 vCPUs, summing to 54 s.", "Our DFT code, HSE06 single point with band energies (10 atoms, 36 k-points, bands at 4 k-points): 46 s on 16 vCPUs (AMD EPYC).", "Our DFT code, r²SCAN DFPT Γ-point phonons, permittivity and Born charges with their ground state (10 atoms, 36 k-points, further k-points of its own for the field's response): 15 s on 16 vCPUs (AMD EPYC).", "pydefect, finite-size charge corrections, 12 runs: 2 to 3 s each on 4 vCPUs (AMD EPYC), summing to 26 s.", "Its runs, timed or not, include those on the perfect crystal, and the semilocal search for the defect's structures."]}}